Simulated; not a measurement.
{"formula": "YCr6P4", "space_group": "P-6m2", "property": "electric field gradients and quadrupole couplings", "method": {"name": "r²SCAN", "program": "dft", "known_error": "In our tests on 74 crystals, none a known magnet or with a U, 83 quadrupole couplings lay typically 10% from the measured ones, but small ones can be far off, and in four salts with nearly degenerate d orbitals Fe's Mössbauer splittings were mostly 1.6 to 3 times too large."}, "notes": ["The gradients are for atoms at rest. Vzz is the tensor's principal value of largest size. A coupling is the size of eQVzz/h, for the isotope's tabulated quadrupole moment Q (Stone, IAEA, INDC(NDS)-0833, 2021). A site's number counts its element's sites in the structure's order.", "The remaining notes are on the crystal's structure and ground state.", "r²SCAN puts the magnetic metals Cr, Fe and Co too low in energy beside many of their compounds, so one that has been made can seem unstable, most of all where that element is among its competing phases.", "r²SCAN can give a metal moments that are too large, or that the real one lacks, and can choose the wrong order.", "r²SCAN's large moments on Cr made several metals' volumes over 5% too large in our tests."], "caution": "Some of these results are doubtful; see the notes after them.", "structure": {"cell": {"a": 7.099, "c": 3.624}, "sites": [["Y", "1a", 0, 0, 0], ["Cr", "3j", 0.5388, 0.4612, 0], ["Cr", "3k", 0.2078, 0.7922, 0.5], ["P", "1c", "1/3", "2/3", 0], ["P", "3k", 0.8206, 0.1794, 0.5]], "relaxed_in": "r²SCAN", "starting_structure": "a guess, made by putting other elements into a structure that a learned potential had relaxed, and scaling its cell"}, "values": {"sites": {"Y": {"Vzz_1e21_V_per_m2": -3.08, "asymmetry": 0.15}, "Cr1": {"Vzz_1e21_V_per_m2": -3.18, "asymmetry": 0.17, "Vzz_axis": "at right angles to c (towards a neighbouring P)", "isotope": "53Cr", "quadrupole_coupling_size_MHz": 11.5, "highest_NQR_line_MHz": 5.79}, "Cr2": {"Vzz_1e21_V_per_m2": -1.53, "asymmetry": 0.27, "isotope": "53Cr", "quadrupole_coupling_size_MHz": 5.56, "highest_NQR_line_MHz": 2.81}, "P1": {"Vzz_1e21_V_per_m2": -2.99, "asymmetry": 0.29}, "P2": {"Vzz_1e21_V_per_m2": 0.65, "asymmetry": 0.09}}}, "ground_state": {"method": "r²SCAN", "program": "dft", "energy_above_hull_meV_per_atom": 35, "magnetic_order": "antiferromagnetic"}, "notes_on_the_results": {"notes": ["By Löwdin's projections, Cr1's d orbitals hold 5.05 electrons, and dxy + dx²−y² − (dxz + dyz)/2 − dz² is −0.14, with z along the axis of Vzz; Cr2's d orbitals hold 5.23 electrons, and dxy + dx²−y² − (dxz + dyz)/2 − dz² is −0.05, with z along the axis of Vzz. These counts move charge from anions to cations, so they compare only between sites with like neighbours, and to about 0.03 electron. A positive imbalance makes Vzz more positive, but uneven p orbitals, which aren't counted, often outweigh it.", "At Y, P1 and P2, a coarser mesh of k-points may change the gradient by up to a quarter, or by 0.04 × 10²¹ V/m² where it is small.", "The gradients are those of the magnetic state, whose order, uneven filling of the orbitals or slight distortion can give a site a gradient or an asymmetry that the structure's symmetry forbids. Where it makes a site's atoms differ, the largest is given. Vzz runs from −3.18 to −2.55 at Cr1, from −1.53 to +1.13 at Cr2 and from +0.23 to +0.65 at P2. An NQR line leaves out the hyperfine field of that order, which would split it.", "The remaining notes are on the crystal's structure and ground state.", "A non-collinear magnetic order, of which none was calculated, is likely to be lower.", "In its magnetic order, a distortion strains the crystal by up to 0.3% and shifts atoms by up to 0.08 Å, which is averaged out in the structure that is given."]}, "run_times": {"this_property": ["r²SCAN single point with electric field gradients, 2 runs (22 atoms, spin-polarised): 69 s (270 k-points) and 1.9 min (616 k-points) on 16 vCPUs (AMD EPYC).", "r²SCAN single point (22 atoms, 270 k-points, spin-polarised): 81 s on 16 vCPUs (AMD EPYC).", "Together these used 70 vCPU-minutes."]}}